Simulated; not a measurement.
{"formula": "PrPdZn", "space_group": "P-62m", "property": "surface energy and work function", "of": {"face": "(1 1 -2 1)", "terminations": ["PdZn, with Pr at 0.52 Å beneath it as cut", "2 Pd, with 2 Pr at 0.24 Å beneath it as cut"]}, "method": {"name": "r²SCAN on a slab", "program": "our DFT code", "known_error": "In our r²SCAN tests, work functions were 0.2 eV too low on average and up to 0.7 (37 faces of 16 crystals), and five elements' mean surface energies within 21% of measurement; compounds' are untested."}, "notes": ["The surface stress is rough: in our test on one face of a metal, it went from 0.8 to 1.9 N/m with the mesh and the thickness.", "The cut breaks 12.8 Pr–Zn (3.29 to 3.32 Å), 10.0 Pr–Pd (3.01 to 3.05 Å), 7.1 Pd–Zn (2.67 to 2.90 Å), 5.7 Pr–Pr (3.90 Å) and 2.8 Zn–Zn (3.07 Å) bonds per nm², for the two new faces together.", "The slab's two sides differ, so its energy and stress are their means, and any pair of numbers is in the order of the terminations.", "The slab is bare and stoichiometric. A learned potential (PET-OMat) chose its cut and starting positions, from which r²SCAN relaxed it, with its middle held. A reconstruction may have been missed, and no other thickness was tried.", "The remaining notes are on the crystal's structure and ground state.", "A real form can lie above another if it is made at high pressure or temperature. DFT can also misrank two forms, as r²SCAN puts rutile above anatase, and hcp Co above bcc.", "Pr is calculated as trivalent, with its 4f electrons held in the core, so their moment and levels are left out. Its PAW file is pslibrary's, regenerated with an added f projector that was set by agreement with VASP."], "caution": "The crystal's structure or ground state is in some doubt; see the notes after the results.", "values": {"mean_surface_energy_J_per_m2": 1.04, "work_function_eV": [3.55, 3.15], "mean_tensile_surface_stress_averaged_over_directions_N_per_m": 0.8, "outer_atoms_move_out_from_slab_middle_A": [{"Zn": -0.23, "Pd": -0.19}, {"Pd": -0.16}]}, "structure": {"cell": {"a": 7.441, "c": 3.984}, "sites": [["Pr", "3f", 0.4101, 0, 0], ["Pd", "1a", 0, 0, 0], ["Pd", "2d", "1/3", "2/3", 0.5], ["Zn", "3g", 0.7617, 0, 0.5]], "relaxed_in": "r²SCAN", "starting_structure": "a calculated one from the Materials Project", "slab": {"atoms": 36, "thickness_A": 10.9, "surface_cell": {"a": 8.44, "b": 8.44, "gamma": 99.5}}}, "ground_state": {"method": "r²SCAN", "program": "our DFT code", "energy_above_hull_meV_per_atom": 15, "magnetic_order_without_4f_moments": "none"}, "notes_on_the_results": {"notes": ["The remaining notes are on the crystal's structure and ground state.", "The crystal lies 15 meV per atom above another structure of this formula, one built by analogy with a form of LaPdZn, in space group Pnma."]}, "run_times": {"this_property": ["The learned potential PET-OMat, first guess at the structure, which DFT may not use (9 atoms): 8 s on 4 vCPUs (AMD EPYC).", "The learned potential PET-OMat, screening and relaxations of candidate slabs, 3 runs (at most 112 atoms): from 36 s (1 face) to 3.5 min (10 faces) on 16 vCPUs (AMD EPYC), summing to 5.2 min.", "Our DFT code, r²SCAN relaxation in a fixed cell, 5 runs (cell with vacuum): from 37 s (18 atoms, 50 k-points, 5 steps) to 71 s (36 atoms, 25 k-points, 4 steps) on 16 vCPUs (AMD EPYC), summing to 3.8 min.", "Our DFT code, r²SCAN single point, 5 runs (cell with vacuum): from 23 s (27 atoms, 64 k-points) to 66 s (36 atoms, 49 k-points) on 16 vCPUs (AMD EPYC), summing to 3.5 min.", "Our DFT code, r²SCAN single point, 3 runs (9 atoms): from 34 s (1,088 k-points) to 2.1 min (1,232 k-points) on 4 vCPUs (AMD EPYC), summing to 4.7 min.", "Together these used 3.6 vCPU-hours.", "These runs were for 5 cuts of its faces together."]}}